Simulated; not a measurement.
{"formula": "Ba8RhPd5", "space_group": "I-4", "property": "electric field gradients and quadrupole couplings", "method": {"name": "r²SCAN", "program": "our DFT code", "known_error": "In our tests on 74 crystals, 83 quadrupole couplings of various elements lay typically 10% from the measured ones, and within 25% four times in five, though small ones can be far off."}, "notes": ["The gradients are for atoms at rest. Vzz is the tensor's principal value of largest size. A coupling is the size of eQVzz/h, for the isotope's tabulated quadrupole moment Q (Stone, IAEA, INDC(NDS)-0833, 2021). A site's number counts its element's sites in the structure's order."], "caution": "Some of these results are doubtful; see the notes after them.", "values": {"sites": {"Ba1": {"Vzz_1e21_V_per_m2": -2.76, "asymmetry": 0.34, "Vzz_axis": "at 61° to its shortest bond (to Rh)", "isotope": "137Ba", "quadrupole_coupling_size_MHz": 15.7, "highest_NQR_line_MHz": 8.01}, "Ba2": {"Vzz_1e21_V_per_m2": -4.0, "asymmetry": 0.3, "Vzz_axis": "at 58° to its shortest bond (to Pd)", "isotope": "137Ba", "quadrupole_coupling_size_MHz": 22.8, "highest_NQR_line_MHz": 11.6}, "Rh": {"Vzz_1e21_V_per_m2": -4.59, "asymmetry": 0.0}, "Pd1": {"Vzz_1e21_V_per_m2": -4.81, "asymmetry": 0.0, "isotope": "105Pd", "quadrupole_coupling_size_MHz": 76.7, "highest_NQR_line_MHz": 23.0}, "Pd2": {"Vzz_1e21_V_per_m2": -4.05, "asymmetry": 0.23, "isotope": "105Pd", "quadrupole_coupling_size_MHz": 64.7, "highest_NQR_line_MHz": 19.2}}}, "structure": {"cell": {"a": 9.717, "c": 9.823}, "sites": [["Ba", "8g", 0.0588, 0.3047, 0.9391], ["Ba", "8g", 0.0637, 0.1855, 0.3097], ["Rh", "2a", 0, 0, 0], ["Pd", "2c", 0, 0.5, 0.25], ["Pd", "8g", 0.1222, 0.2473, 0.624]], "relaxed_in": "r²SCAN", "starting_structure": "a calculated one from the Alexandria database"}, "ground_state": {"method": "r²SCAN", "program": "our DFT code", "energy_above_hull_meV_per_atom": 33, "magnetic_order": "none"}, "notes_on_the_results": {"notes": ["The gradient at Pd1 and Pd2 is what is left of large parts that cancel. In our repeats of gradients over 0.3 × 10²¹ V/m² that passed our other checks, our DFT code's and VASP's sizes differed by over a quarter at 3 of 36 sites of Pd and 12 of 55 of Pt.", "At Rh, Pd1 and Pd2, a coarser mesh of k-points may change the gradient by up to a quarter, or by 0.04 × 10²¹ V/m² where it is small."]}, "run_times": {"this_property": ["Our DFT code, r²SCAN single point with electric field gradients, 2 runs (14 atoms): 26 s (192 k-points) and 72 s (500 k-points) on 16 vCPUs (Intel Xeon)."]}}